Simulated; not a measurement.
{"title": "Ligand's removal by adsorbed hydrogen, on bare Cu(111): first HF dissociates at a bond to H; and in this step the two parts join again and leave", "sort": "ligand's removal by adsorbed hydrogen", "process": "Steps of this sort occur in the reducing step of a metal's deposition. These molecules and this surface are one of many combinations that were calculated for comparison, and need not be a working process.", "equation": "F* + H* → HF", "notation": "A star marks what is bound to the surface.", "surface": "bare Cu(111), carrying the product of HF → F* + H*", "molecules": ["HF, hydrogen fluoride"], "series": [{"series": "on several surfaces: first HF dissociates at a bond to H; and in this step the two parts join again and leave", "what_changes": "the surface", "here": "bare Cu(111)"}, {"series": "on bare Cu(111): first HL dissociates at a bond to H; and in this step the two parts join again and leave", "what_changes": "the ligand L", "here": "F"}], "method": {"slab": "The slab was cut from the bulk crystal, with 4 atomic layers. The lowest 2 are held at the bulk's places. The cell has r²SCAN+rVV10's own lattice constants. For this record DFT relaxed all but the 32 held atoms of the slab's 66 (Cu₆₄HF), in a periodic cell of 10.07 by 10.07 Å at 120° (0.88 nm²) that is 22.5 Å high.", "dft": "Plane-wave PAW DFT in our DFT code, with a cutoff of 570 eV (around which the plane waves fade out), a 4×4 mesh of k-points shifted from Γ by 0.5 and 0.5 of a step, Gaussian smearing of 0.2 eV and a dipole correction. Each gas is one molecule in a box, at the same cutoff. Structures were converged on r²SCAN+rVV10's own forces, to 0.03 eV/Å unless a doubt says otherwise, by our optimiser, in which a learned potential only chooses the next point. Each energy is then a single point with a search for lower electronic states, magnetic ones included. The values in rev-vdW-DF2 and RPBE are such single points on r²SCAN+rVV10's structures, and not those methods' own minima or saddles. RPBE has no dispersion term, so can put a state that dispersion binds, as it does a large adsorbed molecule, far too high.", "search": "Paths were searched with the potential PET-MAD (PET-MAD-S 1.6, learned from r²SCAN without spin), with D3(BJ) added. From 1 choice of reacting atoms it relaxed 189 poses with the bonds half made, tried to climb from 1 of them to saddles, and drove the bonds from 20 other starts, and found 21 paths, repeats included. A second learned potential made 116 further searches for saddles. The path that is given began as the second potential's proposal. 3 of the lowest paths were then tried in DFT. The record gives one that runs downhill from the gas if there is one, and otherwise the lowest, preferring those without side reactions. Each saddle has a negative curvature in DFT, and was followed down on both sides. A lower path, or another reaction altogether, may exist.", "zero_point_terms": "They are harmonic, from the vibrations of 8 atoms at and around the reacting bonds, with all the others held. Each is for r²SCAN+rVV10's own states, and needn't suit a method whose value is between others.", "warnings": "The optimiser's points go through the program's interface for dynamics, which can warn of a trajectory's energy whenever the search jumps to an unrelated structure. A real change of electronic state at a given structure shows against its single point, and is then listed as a doubt."}, "known_errors": ["Too few measurements were found to check this sort of step. Against the barrier to H₂'s desorption from Cu(111), derived from experiments, r²SCAN+rVV10 was 0.10 eV too high (11% of its size). On the same structures the error was 0.01 eV (1%) in rev-vdW-DF2, 0.01 eV (1%) in RPBE.", "In 97 random steps of this kind, searched with one potential, a second search with twice the tries found a path more than 0.1 eV lower, or one with no barrier, in 16, where barriers averaged 0.9 eV. Three slower ones hadn't ended, and neither search can find a mechanism that wasn't among its routes.", "On our structures, mostly of non-metals, VASP's single points repeated 133 of r²SCAN+rVV10's barriers to 0.008 eV on average (1% of their mean size), and 159 reaction energies to 0.012 eV (1%). A finer k-mesh moved such values by under 0.01 eV on average (under 1%), and by 0.17 eV at most.", "Energies are electronic ones, extrapolated to no smearing, with no zero-point, thermal or entropy terms and no spin–orbit coupling. They hold for this slab and coverage, and the slab's size wasn't varied for this case."], "reacting_bonds": {"site_and_mechanism": "from neighbouring sites", "bonds_to_form": ["H66–F65"], "bonds_free_to_break_or_stay": ["H66–Cu55", "H66–Cu59", "H66–Cu60", "F65–Cu52", "F65–Cu63", "F65–Cu64"]}, "outcome": "One saddle was found on the path.", "values": [{"quantity": "barrier", "definition": "The energy of the saddle less that of the surface before the step. The path itself starts 0.04 eV above the latter, and no barrier between those two was calculated.", "eV": {"r²SCAN+rVV10": 1.32, "rev-vdW-DF2": 1.05, "RPBE": 0.96}, "agreement": "The slab's 2 methods with dispersion span 0.27 eV, or 20% of r²SCAN+rVV10's value.", "zero_point_term_to_add_eV": {"r²SCAN+rVV10": -0.09}}, {"quantity": "reverse barrier", "definition": "The energy of the saddle less that of the path's end.", "eV": {"r²SCAN+rVV10": 0.78, "rev-vdW-DF2": 0.88, "RPBE": 1.12}, "agreement": "The slab's 2 methods with dispersion span 0.10 eV, or 13% of r²SCAN+rVV10's value.", "zero_point_term_to_add_eV": {"r²SCAN+rVV10": -0.14}}, {"quantity": "reaction energy", "definition": "The energy of the products apart less that of the surface before the step. It's negative where the step releases energy. The surface after was relaxed from this path's end, and may not be in its lowest form.", "eV": {"r²SCAN+rVV10": 0.74, "rev-vdW-DF2": 0.31, "RPBE": -0.17}, "agreement": "The slab's 2 methods with dispersion agree on the sign, and span 0.43 eV, or 58% of r²SCAN+rVV10's value. RPBE, without dispersion, has the opposite sign to r²SCAN+rVV10.", "zero_point_term_to_add_eV": {"r²SCAN+rVV10": 0.04}}, {"quantity": "reaction energy before anything leaves", "definition": "The energy of the path's end less that of the surface before the step.", "eV": {"r²SCAN+rVV10": 0.54, "rev-vdW-DF2": 0.18, "RPBE": -0.16}, "agreement": "The slab's 2 methods with dispersion agree on the sign, and span 0.36 eV, or 67% of r²SCAN+rVV10's value. RPBE, without dispersion, has the opposite sign to r²SCAN+rVV10.", "zero_point_term_to_add_eV": {"r²SCAN+rVV10": 0.05}}, {"quantity": "desorption energy of what leaves", "definition": "The energy of the products apart less that of the path's end. It includes the surface's relaxation afterwards, and no barrier to it was searched for.", "eV": {"r²SCAN+rVV10": 0.2, "rev-vdW-DF2": 0.13, "RPBE": -0.01}, "agreement": "The slab's 2 methods with dispersion agree on the sign, and span 0.07 eV, or 35% of r²SCAN+rVV10's value.", "zero_point_term_to_add_eV": {"r²SCAN+rVV10": -0.01}}], "rate_constants": {"about": "log₁₀ of rates in s⁻¹ over one saddle at one site, by harmonic transition-state theory. Each takes its method's energies, and r²SCAN+rVV10's quantum vibrations of the atoms that the zero-point terms cover, with those under 50 cm⁻¹ raised to that. The spread is that of the methods with dispersion. It isn't the whole error, since tunnelling, other paths, anharmonic motion and the other atoms' entropy are left out. None is given where a barrier is too low for the theory, or from a molecule that the method binds by under 3kT. They haven't been checked against measurements, and aren't rates of growth or etching.", "tables": [{"of": "From the surface before the step over the saddle.", "rates": [{"celsius": 100, "log10_per_second": {"r²SCAN+rVV10": -2.9, "rev-vdW-DF2": 0.7, "RPBE": 1.9}, "spread_in_decades": 3.6}, {"celsius": 200, "log10_per_second": {"r²SCAN+rVV10": 0.7, "rev-vdW-DF2": 3.6, "RPBE": 4.5}, "spread_in_decades": 2.9}, {"celsius": 300, "log10_per_second": {"r²SCAN+rVV10": 3.1, "rev-vdW-DF2": 5.4, "RPBE": 6.3}, "spread_in_decades": 2.3}, {"celsius": 400, "log10_per_second": {"r²SCAN+rVV10": 4.8, "rev-vdW-DF2": 6.8, "RPBE": 7.5}, "spread_in_decades": 2.0}]}, {"of": "Backwards from the path's end over the saddle. The molecule can desorb instead, so this doesn't rank gases by how readily they react.", "rates": [{"celsius": 100, "log10_per_second": {"r²SCAN+rVV10": 3.4, "rev-vdW-DF2": 2.0, "RPBE": null}, "spread_in_decades": 1.4}, {"celsius": 200, "log10_per_second": {"r²SCAN+rVV10": 5.1, "rev-vdW-DF2": 4.1, "RPBE": null}, "spread_in_decades": 1.0}, {"celsius": 300, "log10_per_second": {"r²SCAN+rVV10": 6.3, "rev-vdW-DF2": null, "RPBE": null}}, {"celsius": 400, "log10_per_second": {"r²SCAN+rVV10": 7.1, "rev-vdW-DF2": null, "RPBE": null}}]}]}, "notes": ["A separate search over sites and conformers found no product of this equation alone that lies more than 0.05 eV below this path's."], "states": {"about": "All of these are r²SCAN+rVV10's, unless a key names another method. An atom's number is its place in the cell, and a bonded neighbour is any atom within about 1.3 times the sum of the covalent radii, which at a saddle can be a mere contact. Energies count from the surface before the step, with any arriving gas far away. An imaginary wavenumber is from DFT's curvature along a direction that the optimiser's model gave, so its size is a lower limit. Stiff vibrations are the harmonic ones above 1300 cm⁻¹, of the atoms around the reacting bonds alone. Where a molecule has no bound empty level, its LUMO is a state of its box. A d band's centre is taken from 10 eV below the Fermi level to 5 eV above. The dipole is the whole cell's, and is positive where its positive end is on top.", "in_order": [{"state": "the surface before the step", "is": "a minimum", "energy_eV": 0.0, "lengths_Å": {"H66–F65": 3.85, "H66–Cu55": 1.74, "H66–Cu59": 1.72, "H66–Cu60": 1.73, "F65–Cu52": 2.06, "F65–Cu63": 2.05, "F65–Cu64": 2.05}, "bonded_neighbours_Å": {"Cu52": "F65 2.06, 9 Cu at 2.46 to 2.64", "Cu55": "H66 1.74, 9 Cu at 2.47 to 2.57", "Cu59": "H66 1.72, 9 Cu at 2.47 to 2.58", "Cu60": "H66 1.73, 9 Cu at 2.49 to 2.56", "Cu63": "F65 2.05, 9 Cu at 2.47 to 2.64", "Cu64": "F65 2.05, 9 Cu at 2.47 to 2.64", "F65": "Cu64 2.05, Cu63 2.05, Cu52 2.06", "H66": "Cu59 1.72, Cu60 1.73, Cu55 1.74"}, "bader_charges_e": {"Cu52": 0.19, "Cu55": 0.08, "Cu59": 0.09, "Cu60": 0.09, "Cu63": 0.19, "Cu64": 0.19, "F65": -0.72, "H66": -0.29}, "work_function_eV": 5.09, "d_band_centres_from_the_fermi_level_eV": {"Cu52": -2.6, "Cu55": -2.85, "Cu59": -2.87, "Cu60": -2.84, "Cu63": -2.61, "Cu64": -2.57}, "dipole_e_Å": -0.07}, {"state": "the path's start", "is": "a minimum", "energy_eV": 0.04, "lengths_Å": {"H66–F65": 2.8, "H66–Cu55": 3.14, "H66–Cu59": 1.78, "H66–Cu60": 1.68, "F65–Cu52": 4.12, "F65–Cu63": 2.04, "F65–Cu64": 3.34}, "other_bonds_since_the_reactants": "Cu58–F65, Cu59–F65 and Cu64–H66 formed"}, {"state": "the saddle", "is": "a saddle", "energy_eV": 1.32, "lengths_Å": {"H66–F65": 1.32, "H66–Cu55": 3.21, "H66–Cu59": 1.86, "H66–Cu60": 1.89, "F65–Cu52": 3.52, "F65–Cu63": 2.37, "F65–Cu64": 2.32}, "angles_deg": {"Cu55–H66–F65": 127, "Cu59–H66–F65": 92, "Cu60–H66–F65": 174, "Cu52–F65–H66": 99, "Cu63–F65–H66": 104, "Cu64–F65–H66": 53}, "imaginary_wavenumber_per_cm": 1197, "bonded_neighbours_Å": {"Cu52": "9 Cu at 2.49 to 2.54", "Cu55": "9 Cu at 2.49 to 2.53", "Cu59": "9 Cu at 2.46 to 2.65", "Cu60": "9 Cu at 2.50 to 2.55", "Cu63": "9 Cu at 2.51 to 2.57", "Cu64": "H66 1.85, 9 Cu at 2.46 to 2.65", "F65": "none", "H66": "Cu64 1.85"}, "bader_charges_e": {"Cu52": -0.02, "Cu55": -0.01, "Cu59": 0.12, "Cu60": 0.0, "Cu63": 0.12, "Cu64": 0.12, "F65": -0.67, "H66": 0.14}, "work_function_eV": 5.24, "dipole_e_Å": -0.14}, {"state": "the path's end", "is": "a minimum", "energy_eV": 0.54, "lengths_Å": {"H66–F65": 0.93, "H66–Cu55": 3.6, "H66–Cu59": 2.62, "H66–Cu60": 2.59, "F65–Cu52": 4.49, "F65–Cu63": 3.72, "F65–Cu64": 3.15}, "stiff_vibrations_per_cm": [3753], "bonded_neighbours_Å": {"Cu52": "9 Cu at 2.50 to 2.52", "Cu55": "9 Cu at 2.50 to 2.52", "Cu59": "9 Cu at 2.50 to 2.52", "Cu60": "9 Cu at 2.50 to 2.52", "Cu63": "9 Cu at 2.50 to 2.52", "Cu64": "9 Cu at 2.50 to 2.52", "F65": "H66 0.93", "H66": "F65 0.93"}, "bader_charges_e": {"Cu52": -0.02, "Cu55": -0.02, "Cu59": -0.01, "Cu60": -0.07, "Cu63": 0.0, "Cu64": -0.01, "F65": -0.75, "H66": 0.68}, "work_function_eV": 5.43, "dipole_e_Å": -0.24}, {"state": "the surface after the step", "is": "a minimum", "bonded_neighbours_Å": {"Cu52": "9 Cu at 2.50 to 2.52", "Cu55": "9 Cu at 2.50 to 2.52", "Cu59": "9 Cu at 2.50 to 2.52", "Cu60": "9 Cu at 2.50 to 2.52", "Cu63": "9 Cu at 2.50 to 2.52", "Cu64": "9 Cu at 2.50 to 2.52"}, "bader_charges_e": {"Cu52": -0.03, "Cu55": -0.03, "Cu59": -0.03, "Cu60": -0.03, "Cu63": -0.03, "Cu64": -0.03}, "work_function_eV": 4.93, "dipole_e_Å": 0.0}, {"state": "the leaving gas", "is": "a molecule of HF", "lengths_Å": {"H66–F65": 0.92}, "stiff_vibrations_per_cm": [4092], "bonded_neighbours_Å": {"F65": "H66 0.92", "H66": "F65 0.92"}, "bader_charges_e": {"F65": -0.72, "H66": 0.72}, "homo_lumo_gap_eV": {"r²SCAN+rVV10": 9.74}}]}, "structures": {"about": "Positions in Å of the reacting groups and the atoms that hold them, with the vacuum along +z. The slab is periodic in its plane, so two bonded atoms may be printed a cell apart. The minima and saddles are r²SCAN+rVV10's.", "the path's start": "Cu52 11.33 3.65 12.13; Cu55 5.00 1.45 12.12; Cu58 8.80 -0.80 12.17; Cu59 7.48 1.49 12.24; Cu60 6.27 3.66 12.18; Cu63 10.13 1.49 12.17; Cu64 8.80 3.68 12.16; F65 8.91 0.65 13.56; H66 7.52 3.04 13.12", "the saddle": "Cu52 11.34 3.65 12.12; Cu55 5.00 1.46 12.14; Cu58 8.80 -0.75 12.12; Cu59 7.49 1.41 12.12; Cu60 6.32 3.62 12.19; Cu63 10.06 1.46 12.19; Cu64 8.81 3.71 12.12; F65 8.65 2.27 13.93; H66 7.66 2.85 13.28", "the path's end": "Cu52 11.32 3.64 12.14; Cu55 5.03 1.46 12.14; Cu58 8.80 -0.72 12.14; Cu59 7.54 1.46 12.14; Cu60 6.28 3.64 12.13; Cu63 10.06 1.46 12.14; Cu64 8.80 3.64 12.14; F65 8.02 2.63 15.02; H66 7.50 2.93 14.30"}, "run_times": ["search for the lowest product with the learned potential PET-MAD and D3(BJ), 2 runs (66 atoms): 92 to 301 s each on 16 vCPUs (AMD EPYC).", "first guesses at the step's saddles with the learned potential PET-MAD and D3(BJ), 2 runs (66 atoms): 194 to 235 s each on 16 vCPUs (AMD EPYC).", "relaxations with a learned potential, and not DFT, 2 runs (64 to 66 atoms): 3 to 33 s each on one shared H100.", "checks of the proposed structures with the learned potential PET-MAD and D3(BJ), 3 runs (66 atoms): 17 to 32 s each on 8 vCPUs (AMD EPYC).", "r²SCAN+rVV10 relaxation in our DFT code, with the learned potential PET-MAD choosing the steps, 9 runs (64 to 66 atoms): 80 to 351 s each on 16 vCPUs (AMD EPYC, Intel Xeon).", "r²SCAN+rVV10 single point in our DFT code, with a search for lower electronic states, 12 runs (64 to 66 atoms): 528 to 1,693 s each on 16 vCPUs (AMD EPYC, Intel Xeon).", "r²SCAN+rVV10 relaxation of a molecule in our DFT code, with the learned potential PET-MAD choosing the steps, 2 runs (2 atoms): 13 to 36 s each on 8 vCPUs (AMD EPYC, Intel Xeon).", "r²SCAN+rVV10 single point of a molecule in our DFT code, with a search for lower electronic states, 2 runs (2 atoms): 13 to 27 s each on 8 vCPUs (AMD EPYC, Intel Xeon).", "search for the step's paths with the learned potential PET-MAD and D3(BJ) (66 atoms): 923 s on 16 vCPUs (AMD EPYC).", "searches for saddles and their ends with a learned potential, and not DFT, 3 runs (66 atoms): 3 to 34 s each on one shared H100.", "turning groups about their bonds, with no energies: 2 s on 4 vCPUs (AMD EPYC).", "r²SCAN+rVV10 search for saddles and their ends in our DFT code, with the learned potential PET-MAD choosing the steps (66 atoms): 3,379 s on 16 vCPUs (Intel Xeon).", "rev-vdW-DF2 single point of a molecule in our DFT code, with a search for lower electronic states (2 atoms): 48 s on 8 vCPUs (Intel Xeon).", "RPBE single point of a molecule in our DFT code, with a search for lower electronic states (2 atoms): 31 s on 8 vCPUs (Intel Xeon).", "rev-vdW-DF2 single point in our DFT code, with a search for lower electronic states (66 atoms): 396 s on 16 vCPUs (Intel Xeon).", "RPBE single point in our DFT code, with a search for lower electronic states (66 atoms): 1,155 s on 16 vCPUs (Intel Xeon).", "rev-vdW-DF2 single points on 3 structures in our DFT code, with a search for lower electronic states (66 atoms): 1,192 s on 16 vCPUs (Intel Xeon 6975P-C).", "RPBE single points on 3 structures in our DFT code, with a search for lower electronic states (66 atoms): 992 s on 16 vCPUs (AMD EPYC).", "r²SCAN+rVV10 force constants by finite differences in our DFT code, 4 runs (64 to 66 atoms): 1,361 to 2,674 s each on 16 vCPUs (AMD EPYC, Intel Xeon, Intel Xeon 6975P-C).", "r²SCAN+rVV10 force constants by finite differences in our DFT code (2 atoms): 125 s on 8 vCPUs (Intel Xeon)."]}